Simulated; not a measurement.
{"formula": "Ca5Ga6O14", "space_group": "Cmc2_1", "property": "point defect", "of": {"defect": "O vacancy", "site": ["O", "8b", 0.1608, 0.1494, 0.9096]}, "method": {"name": "DD-RSH-CAM supercell at one k-point, with the atoms held where r²SCAN left them after a search in PBEsol, and corrected for its size", "program": "VASP 6.6.1, with our DFT code for the band gap and the permittivities, and pydefect 0.10.1 for the correction", "known_error": "Seven anion vacancies' levels were 0.2 eV from measured ones on average."}, "notes": ["In our tests on nine oxides of Zn, Cd or main-group metals, DD-RSH-CAM's gap was always wider than the measured one, by 0.7 eV on average. So this gap may be too wide, and levels may lie nearer one edge or both than is given.", "The remaining notes are on the crystal's structure and ground state.", "The gap in r²SCAN is typically 20 to 30% too narrow, by our tests."], "caution": "Some of these results are doubtful; see the notes after them.", "values": {"host_band_gap_eV": 6.8, "stable_charges": [2, 0], "further_charges_may_be_stable": true, "transition_levels": [{"charges": "+2/0", "above_valence_band_eV": 4.38, "below_conduction_band_eV": 2.42}]}, "structure": {"cell": {"a": 11.49, "b": 11.269, "c": 10.473}, "sites": [["Ca", "4a", 0, 0.0268, 0], ["Ca", "8b", 0.1427, 0.316, 0.0452], ["Ca", "8b", 0.1586, 0.3999, 0.4974], ["Ga", "4a", 0, 0.1997, 0.3049], ["Ga", "4a", 0, 0.4997, 0.2799], ["Ga", "8b", 0.1437, 0.1453, 0.7371], ["Ga", "8b", 0.244, 0.097, 0.2687], ["O", "4a", 0, 0.1129, 0.6723], ["O", "4a", 0, 0.2005, 0.1314], ["O", "4a", 0, 0.3534, 0.3672], ["O", "4a", 0, 0.4884, 0.1082], ["O", "8b", 0.1253, 0.1245, 0.3794], ["O", "8b", 0.1263, 0.4342, 0.8665], ["O", "8b", 0.1608, 0.1494, 0.9096], ["O", "8b", 0.2138, 0.2781, 0.6626], ["O", "8b", 0.2346, 0.028, 0.654]], "relaxed_in": "r²SCAN", "starting_structure": "a calculated one from the Materials Project"}, "ground_state": {"method": "r²SCAN", "program": "our DFT code", "energy_above_hull_meV_per_atom": 2, "magnetic_order": "none"}, "notes_on_the_results": {"notes": ["Charges from +2 to 0 were calculated, in a supercell of 100 atoms whose images lie 11.3 Å apart. There, at one mean-value k-point, away from Γ, VASP relaxed nine defect structures with PBEsol, and then, with r²SCAN, the best at each charge that the defect held. A relaxation stops, often at its first step in the second functional, once it is predicted to gain under 4 meV more in the first or 8 meV in the second, and that gain is counted. One that runs out of steps may have up to 50 meV left. The size correction (after Kumagai and Oba) uses a static permittivity of 7.8 to 11.8 by axis. Of three sites it is on the one that is lowest at a charge of +2, by 1.13 and 1.27 eV in PBEsol. Its other charges were started only there, and on another site its levels may differ. Of the nine sites that O has, only three were calculated.", "VASP then ran DD-RSH-CAM on three of the defect's structures and on the perfect cell, with the atoms held. Those are the states that were stable in r²SCAN or might become so, and the hybrid hasn't tested any other charge. The valence-band top is the perfect cell's highest level, moved by r²SCAN's step from its k-point to the true top, and the gap of 6.8 eV is DD-RSH-CAM's by our DFT code. DD-RSH-CAM's share of exact exchange falls from 100% at short range to 31% at long range, which is the inverse of the crystal's electronic permittivity, and is half way between at 0.3 Å.", "As the Fermi level rises through the gap, the defect's charge goes from +2 to 0. (+2/0) lies 4.38 eV above the valence-band top and 2.42 eV below the conduction-band bottom. It takes more than one electron at once (negative U), and there the charge +1 lies 0.96 eV higher. No negative state was found to be stable in the gap.", "Counting from the valence-band top, the study from r²SCAN's energies, in HSE06's gap of 4.9 eV, has (+2/0) at 2.67 eV. That puts (+2/0) 2.24 eV below HSE06's conduction-band bottom.", "At a charge of +2, one Ga atom nearby moves 1.4 Å away from the site, and then has 4 O at 1.77 to 2.03 Å. At a charge of 0, one O atom nearby moves 3.1 Å, into the empty site (so that the vacancy is then on that atom's site), and then has 1 Ga at 1.86 Å and 3 Ca at 2.31 to 2.54 Å.", "At a charge of 0, DD-RSH-CAM leaves a force of 0.9 eV/Å, net of any in the perfect cell, on an atom, so that state might gain up to some tenths of an eV by relaxing.", "No run was made at a negative charge, since the search stops where PBEsol shows no level of the defect's own for more electrons, so such a state isn't ruled out.", "At a charge of 0 the vacancy has moved from the site that is named to a neighbouring one, which may be of another kind. Only the nearest neighbours are listed, so longer bonds may be left out."]}, "run_times": {"this_property": ["Our DFT code, r²SCAN DFPT permittivity and Born charges with their ground state (50 atoms, 16 k-points, further k-points of its own for the field's response): 72 s on 16 vCPUs (AMD EPYC).", "Our DFT code, RPA@r²SCAN dielectric matrix at one q-point with its ground state (50 atoms, 1 k-point, 2,828 empty bands, 100 eV screening cutoff): 4.1 min on 16 vCPUs (Intel Xeon).", "Our DFT code, DD-RSH-CAM single point (50 atoms, 8 k-points): 7.6 min on 16 vCPUs (AMD EPYC).", "Our DFT code, DD-RSH-CAM's screened stand-in single point with band energies (50 atoms, 8 k-points, bands at 1 k-point): 7.3 min on 16 vCPUs (AMD EPYC).", "Our DFT code, r²SCAN single point (50 atoms, 16 k-points): 30 s on 4 vCPUs (AMD EPYC).", "Our DFT code, HSE06 single point with band energies (50 atoms, 8 k-points, bands at 1 k-point): 5.7 min on 16 vCPUs (AMD EPYC).", "Our DFT code, r²SCAN single point with band energies (50 atoms, 32 k-points, bands at 4 k-points): 14 s on 16 vCPUs (AMD EPYC).", "Our DFT code, r²SCAN DFPT Γ-point phonons, permittivity and Born charges with their ground state (50 atoms, 16 k-points, further k-points of its own for the field's response): 5.0 min on 16 vCPUs (AMD EPYC).", "pydefect, finite-size charge corrections, 11 runs: 2 to 4 s each on 4 vCPUs, summing to 28 s.", "Its runs, timed or not, include those on the perfect crystal, and the semilocal search for the defect's structures."]}}